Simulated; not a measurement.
{"formula": "BeCr2O4", "space_group": "Pnma", "property": "dielectric response", "method": {"name": "r²SCAN+U (U = 1 eV on Cr) finite displacements for the vibrations and the Born charges, by forces and Berry phases, and HSE06 perturbation theory for the electronic permittivity, at 0 K, in its magnetic order and averaged over that order's domains", "program": "dft", "known_error": "In our tests of this method on magnetic insulators in which HSE06 gave a value, most of them with a U, the electronic permittivity was typically 5% from the measured one (12 crystals, whose mean errors reached 10%), and the static one typically 7% (15, many measured at room temperature, whose mean errors reached 21%)."}, "notes": ["Perturbation theory here doesn't take r²SCAN with spin, so the electronic permittivity is HSE06's, on the same structure.", "The indices and the reflectance, at normal incidence, hold well below the gap and above the vibrations, and the polarisability is by Clausius and Mossotti's relation. A single permittivity is a mean over directions, and the single index and the reflectance follow from the mean electronic permittivity. The principal indices are listed lowest first, and the birefringence is their spread.", "Tensors have x along a and y in the plane of a and b, and a Born tensor is that of the atom at its site's listed position, with a row for each direction of the field. An element's sites are numbered in the structure's order.", "The listed frequencies are harmonic, at Γ and transverse, with each degenerate set given once. Stability away from Γ wasn't calculated.", "The remaining notes are on the crystal's structure and ground state.", "In our tests on oxides, the gap in r²SCAN with a U missed measured ones by 0.5 eV on average, and was about as often too wide as too narrow.", "r²SCAN+U can choose the wrong magnetic order, or give one to a crystal that really has none."], "structure": {"cell": {"a": 9.821, "b": 5.668, "c": 4.559}, "sites": [["Be", "4c", 0.0927, 0.25, 0.4303], ["Cr", "4a", 0, 0, 0], ["Cr", "4c", 0.2689, 0.25, 0.9968], ["O", "4c", 0.0928, 0.25, 0.7751], ["O", "4c", 0.4392, 0.25, 0.2278], ["O", "8d", 0.1631, 0.0231, 0.2593]], "relaxed_in": "r²SCAN+U (U = 1 eV on Cr)", "starting_structure": "a calculated one from the Materials Project"}, "values": {"static_permittivity": 8.76, "electronic_permittivity": 4.46, "ionic_permittivity": 4.3, "refractive_index": 2.11, "principal_refractive_indices": [2.071, 2.124, 2.141], "birefringence": 0.07, "reflectance_below_the_gap": 0.128, "electronic_polarisability_Å3_per_formula_unit": 8.11, "static_permittivity_tensor": [[8.89, 0, 0], [0, 9.15, 0], [0, 0, 8.25]], "electronic_permittivity_tensor": [[4.51, 0, 0], [0, 4.58, 0], [0, 0, 4.29]], "born_charges_e": [{"site": "Be", "mean": 1.85, "tensor": [[1.58, 0, 0], [0, 1.66, 0], [-0.01, 0, 2.31]]}, {"site": "Cr1", "mean": 2.96, "tensor": [[2.99, 0.38, 0.18], [0.38, 3.24, 0.36], [0.33, 0.58, 2.64]]}, {"site": "Cr2", "mean": 3.26, "tensor": [[3.52, 0, -0.14], [0, 3.27, 0], [-0.26, 0, 2.99]]}, {"site": "O1", "mean": -1.97, "tensor": [[-1.98, 0, 0.02], [0, -1.88, 0], [0, 0, -2.05]]}, {"site": "O2", "mean": -2.03, "tensor": [[-2.15, 0, -0.64], [0, -1.94, 0], [-0.65, 0, -1.99]]}, {"site": "O3", "mean": -2.03, "tensor": [[-1.98, 0.1, -0.28], [0.04, -2.17, 0.53], [-0.31, 0.59, -1.95]]}], "infrared_active_frequencies_cm-1": [171, 227, 250, 265, 282, 291, 291, 296, 334, 355, 393, 442, 452, 457, 465, 473, 496, 507, 508, 518, 524, 526, 526, 558, 563, 596, 646, 660, 674, 675, 694, 709, 807, 899, 901], "permittivity_that_each_adds": [0.01, 0.02, 0.0, 0.0, 0.0, 0.06, 0.03, 0.01, 0.02, 0.01, 0.0, 0.18, 0.28, 0.04, 0.48, 0.18, 0.11, 0.24, 0.43, 0.02, 0.25, 0.03, 0.04, 0.27, 0.03, 0.24, 0.18, 0.01, 0.48, 0.06, 0.03, 0.28, 0.0, 0.0, 0.27], "other_optical_frequencies_cm-1": [150, 178, 191, 228, 261, 273, 287, 294, 306, 321, 369, 375, 389, 407, 420, 433, 434, 437, 439, 471, 475, 487, 500, 502, 506, 523, 524, 524, 529, 534, 558, 564, 616, 623, 626, 644, 661, 673, 697, 698, 702, 706, 725, 745, 906, 911], "highest_polar_longitudinal_frequency_cm-1": 1013}, "ground_state": {"method": "r²SCAN+U", "program": "dft", "energy_above_hull_meV_per_atom": 0, "magnetic_order": "antiferromagnetic"}, "notes_on_the_results": {"notes": ["Of the 4.30 that the ions add to the mean permittivity, 0.48 comes from the vibration at 465 cm⁻¹ (kinetic energy 54% O and 41% Cr), 0.48 from that at 674 cm⁻¹ (66% Be and 31% O) and 0.43 from that at 508 cm⁻¹ (47% O, 34% Cr and 18% Be). The lowest vibration that adds 0.1 or more is at 442 cm⁻¹ (84% O and 16% Cr), and adds 0.18. The polar vibrations' mean frequency, weighted by what each adds and taken over inverse squares, is 524 cm⁻¹. That leaves out those under 291 cm⁻¹, which together add only 0.04.", "The lowest optical vibration's kinetic energy is 62% Cr and 34% O, and the highest one's 73% Be and 27% O.", "The structure's symmetry forbids piezoelectricity.", "For comparison, the crystal was relaxed again and calculated wholly in PBEsol, with a U of 2.8 eV on Cr. Its volume there is 0.4% smaller. Its gap on the k-mesh is then 2.62 eV. That gives a mean electronic permittivity of 5.36 and a static one of 9.36, with the lowest vibration at 145 cm⁻¹. That relaxation, and any run in PBEsol with phonons or Berry phases, count in this record's times, but not in its values."]}, "run_times": {"this_property": ["r²SCAN+U finite-difference Γ-point phonons with their ground state (28 atoms, 40 k-points, spin-polarised): 14 min on 16 vCPUs (AMD EPYC).", "r²SCAN+U single point with Berry-phase polarisation, 43 runs (28 atoms, 60 k-points, spin-polarised): 13 to 33 s each on 16 vCPUs, summing to 16 min.", "HSE06 single point (28 atoms, 12 k-points, spin-polarised): 40 s on 16 vCPUs (AMD EPYC).", "HSE06 DFPT permittivity and Born charges with their ground state (28 atoms, 12 k-points, further k-points of its own for the field's response, spin-polarised): 7.4 min on 16 vCPUs (AMD EPYC).", "PBEsol+U single point (28 atoms, 40 k-points, spin-polarised): 28 s on 4 vCPUs (AMD EPYC).", "PBEsol+U single point (28 atoms, 150 k-points, spin-polarised): 28 s on 16 vCPUs (AMD EPYC).", "PBEsol+U relaxation (28 atoms, 40 k-points, spin-polarised, 5 steps): 17 s on 16 vCPUs (AMD EPYC).", "PBEsol+U single point with band energies, 2 runs (28 atoms, 150 k-points, spin-polarised): 30 s (bands at 26 k-points) and 58 s (bands at 108 k-points) on 16 vCPUs (AMD EPYC).", "PBEsol+U DFPT Γ-point phonons, permittivity and Born charges with their ground state (28 atoms, 72 k-points, further k-points of its own for the field's response, spin-polarised): 4.3 min on 16 vCPUs (AMD EPYC).", "Together these used 12 vCPU-hours."]}}